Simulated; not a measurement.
{"formula": "SrCu2F6", "space_group": "C2/m", "property": "electric field gradients and quadrupole couplings", "method": {"name": "r²SCAN+U (U = 3 eV on Cu)", "program": "dft", "known_error": "In our tests on 74 crystals, none a known magnet or with a U, 83 quadrupole couplings lay typically 10% from the measured ones, but small ones can be far off, and in four salts with nearly degenerate d orbitals Fe's Mössbauer splittings were mostly 1.6 to 3 times too large."}, "notes": ["The gradients are for atoms at rest. Vzz is the tensor's principal value of largest size. A coupling is the size of eQVzz/h, for the isotope's tabulated quadrupole moment Q (Stone, IAEA, INDC(NDS)-0833, 2021). A site's number counts its element's sites in the structure's order.", "The gradients are those of the magnetic state, whose order, uneven filling of the orbitals or slight distortion can give a site a gradient or an asymmetry that the structure's symmetry forbids. Where it makes a site's atoms differ, the largest is given. An NQR line leaves out the hyperfine field of that order, which would split it.", "The remaining notes are on the crystal's structure and ground state.", "In our tests on five chlorides and bromides, the gap in r²SCAN with a U was up to 1.5 eV too narrow. We have tested no fluoride, whose gap may be several eV too narrow.", "r²SCAN+U can choose the wrong magnetic order, or give one to a crystal that really has none.", "With a U, an order of the d orbitals can distort a crystal far more than it really does."], "caution": "The crystal's structure or ground state is in some doubt; see the notes after the results.", "values": {"sites": {"Sr": {"Vzz_1e21_V_per_m2": -3.82, "asymmetry": 0.76, "isotope": "87Sr", "quadrupole_coupling_size_MHz": 28.1, "highest_NQR_line_MHz": 4.47}, "Cu": {"Vzz_1e21_V_per_m2": -24.6, "asymmetry": 0.01, "Vzz_axis": "at 88° to its shortest bond (to F)", "isotope": "63Cu", "quadrupole_coupling_size_MHz": 131, "highest_NQR_line_MHz": 65.6}, "F1": {"Vzz_1e21_V_per_m2": -7.35, "asymmetry": 0.49}, "F2": {"Vzz_1e21_V_per_m2": 7.4, "asymmetry": 0.6}}}, "structure": {"cell": {"a": 5.592, "b": 8.789, "c": 5.224, "beta": 94.15}, "sites": [["Sr", "2a", 0, 0, 0], ["Cu", "4h", 0, 0.3313, 0.5], ["F", "4i", 0.368, 0, 0.2914], ["F", "8j", 0.1632, 0.1852, 0.7168]], "relaxed_in": "r²SCAN+U (U = 3 eV on Cu)", "starting_structure": "a calculated one from the Alexandria database"}, "ground_state": {"method": "r²SCAN+U", "program": "dft", "energy_above_hull_meV_per_atom": 32, "magnetic_order": "antiferromagnetic"}, "notes_on_the_results": {"notes": ["By Löwdin's projections, Cu's d orbitals hold 9.16 electrons, and dxy + dx²−y² − (dxz + dyz)/2 − dz² is −0.79, with z along the axis of Vzz. These counts move charge from anions to cations, so they compare only between sites with like neighbours, and to about 0.03 electron. A positive imbalance makes Vzz more positive, but uneven p orbitals, which aren't counted, often outweigh it.", "The remaining notes are on the crystal's structure and ground state.", "The crystal's relaxation began in space group P-31m with 9 atoms in the primitive cell, and didn't keep that symmetry.", "The electrons with a U may settle in several states, and this is the lowest that a search found in this cell."]}, "run_times": {"this_property": ["r²SCAN+U single point with electric field gradients (18 atoms, 150 k-points, spin-polarised): 36 s on 16 vCPUs (AMD EPYC).", "r²SCAN+U single point (18 atoms, 150 k-points, spin-polarised): 40 s on 16 vCPUs (AMD EPYC).", "Together these used 20 vCPU-minutes."]}}